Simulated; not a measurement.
{"formula": "CdGaSbSe", "space_group": "R3m", "property": "dielectric response", "method": {"name": "r²SCAN perturbation theory for the field, and r²SCAN+rVV10 finite displacements for the vibrations, at 0 K", "program": "dft", "known_error": "In our tests against measurements, in r²SCAN, electronic permittivities of main-group and closed-shell compounds were typically 4% too high (65 crystals), and static ones under 20 were 4% off (85, mostly measured at room temperature)."}, "notes": ["In our tests on crystals that have gaps under 1.5 eV and no Pb or Bi, the electronic permittivity was up to 40% off.", "The indices and the reflectance, at normal incidence, hold well below the gap and above the vibrations, and the polarisability is by Clausius and Mossotti's relation. A single permittivity is a mean over directions, and the single index and the reflectance follow from the mean electronic permittivity. The principal indices are listed lowest first, and the birefringence is their spread.", "Tensors have x along a and y in the plane of a and b, and a Born tensor is that of the atom at its site's listed position, with a row for each direction of the field.", "The listed frequencies are harmonic, at Γ and transverse, with each degenerate set given once. Stability away from Γ wasn't calculated.", "The static permittivity is for a cell that keeps its shape, so it leaves out any part from a piezoelectric strain.", "The values leave out spin–orbit coupling.", "The remaining notes are on the crystal's structure and ground state.", "Without spin–orbit coupling, a narrow gap in r²SCAN+rVV10 of a compound of Sb, Te, Hg or Tl can be too wide as well as too narrow.", "With spin–orbit coupling a gap in r²SCAN+rVV10 is usually too narrow, so it needn't be nearer the real one than the gap without."], "caution": "Some of these results are doubtful; see the notes after them.", "values": {"static_permittivity": 12.8, "electronic_permittivity": 10.2, "ionic_permittivity": 2.66, "refractive_index": 3.19, "principal_refractive_indices": [3.06, 3.248, 3.248], "birefringence": 0.187, "reflectance_below_the_gap": 0.273, "electronic_polarisability_Å3_per_formula_unit": 20.4, "static_permittivity_tensor": [[12.9, 0, 0], [0, 12.9, 0], [0, 0, 12.5]], "electronic_permittivity_tensor": [[10.5, 0, 0], [0, 10.5, 0], [0, 0, 9.37]], "born_charges_e": [{"site": "Cd", "mean": 2.16, "tensor": [[2.06, 0, 0], [0, 2.06, 0], [0, 0, 2.37]]}, {"site": "Ga", "mean": 2.1, "tensor": [[2.06, 0, 0], [0, 2.06, 0], [0, 0, 2.19]]}, {"site": "Sb", "mean": -1.69, "tensor": [[-1.9, 0, 0], [0, -1.9, 0], [0, 0, -1.26]]}, {"site": "Se", "mean": -2.58, "tensor": [[-2.21, 0, 0], [0, -2.21, 0], [0, 0, -3.3]]}], "infrared_active_frequencies_cm-1": [39, 141, 162, 173, 226, 227], "permittivity_that_each_adds": [0.02, 0.46, 1.04, 0.04, 0.56, 0.54], "other_optical_frequencies_cm-1": [], "highest_polar_longitudinal_frequency_cm-1": 247}, "structure": {"cell": {"a": 4.305, "c": 21.238}, "sites": [["Cd", "3a", 0, 0, 0], ["Ga", "3a", 0, 0, 0.4956], ["Sb", "3a", 0, 0, 0.8692], ["Se", "3a", 0, 0, 0.3799]], "relaxed_in": "r²SCAN+rVV10", "starting_structure": "a guess, made by putting other elements into a structure that a learned potential had relaxed, and scaling its cell"}, "ground_state": {"method": "r²SCAN+rVV10", "program": "dft", "energy_above_hull_meV_per_atom": 13, "magnetic_order": "none"}, "notes_on_the_results": {"notes": ["The least direct gap is only 0.61 eV in r²SCAN, whose gaps are usually too narrow, so the electronic permittivity and the figures that follow from it may be too large. In our tests r²SCAN's ε∞ was 7% above measurement in GaAs, but 29% in Cu₂O, whose band edge has d states.", "Of the 2.66 that the ions add to the mean permittivity, 1.04 comes from the vibration at 162 cm⁻¹ (kinetic energy 64% Se and 35% Cd), 0.56 from that at 226 cm⁻¹ (63% Ga and 35% Se) and 0.54 from that at 227 cm⁻¹ (64% Ga and 36% Sb). The lowest vibration that adds 0.1 or more is at 141 cm⁻¹ (52% Cd, 31% Se and 17% Ga), and adds 0.46. The polar vibrations' mean frequency, weighted by what each adds and taken over inverse squares, is 176 cm⁻¹. That leaves out those under 141 cm⁻¹, which together add only 0.02.", "The lowest optical vibration's kinetic energy is 35% Cd, 31% Sb, 18% Ga and 15% Se, and the highest one's 64% Ga and 36% Sb."]}, "run_times": {"this_property": ["r²SCAN+rVV10 finite-difference Γ-point phonons with their ground state (4 atoms, 392 k-points): 27 s on 16 vCPUs (AMD EPYC).", "r²SCAN DFPT permittivity and Born charges with their ground state (4 atoms, 392 k-points, further k-points of its own for the field's response): 45 s on 16 vCPUs (AMD EPYC).", "Together these used 19 vCPU-minutes."]}}